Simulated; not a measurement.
{"material": "amorphous Ti₉₂Hf₈ oxide", "nominal_atomic_percent": {"Hf": 2.67, "O": 66.67, "Ti": 30.67}, "how_its_cells_were_made": "The learned potential PET-MAD-S 1.6 cooled 6 melts of about 100 atoms (starting temperature 2800 to 3200 K) at 61 to 71 K/ps, with its pressure corrected to DFT's, to 45% of their starting temperature, and then to 300 K in a few ps. VASP, in r²SCAN+rVV10 without spin, then relaxed each glass's atoms and volume at 0 K. Springs kept the hot anions from pairing. So fast a quench leaves more disorder than a real glass has, and the composition may really crystallise or unmix.", "cell": "Number 1 of 6. One cell's values scatter about the glass's.", "atoms_in_the_cell": {"Hf": 3, "O": 68, "Ti": 31}, "structure": {"method": "A learned potential's quench, last relaxed in r²SCAN+rVV10 by our DFT code.", "cubic_cell_side_angstrom": 10.567, "positions_angstrom": {"Hf": [[6.23, 9.75, 8.38], [3.54, 4.54, 4.67], [3.5, 0.32, 1.83]], "O": [[7.33, 5.37, 9.61], [6.84, 5.31, 2.1], [7.75, 10.37, 2.04], [2.28, 3.14, 4.06], [4.34, 9.81, 9.04], [4.38, 6.15, 9.98], [8.67, 4.02, 0.87], [9.87, 0.76, 7.77], [1.39, 1.81, 9.41], [0.0, 4.35, 2.76], [5.79, 0.77, 7.0], [6.66, 1.96, 0.8], [1.76, 5.68, 4.73], [6.49, 0.07, 4.49], [8.21, 4.47, 4.05], [0.76, 0.35, 5.56], [2.54, 4.52, 1.1], [5.33, 3.92, 0.51], [9.38, 6.32, 8.6], [3.95, 6.76, 4.49], [1.37, 3.29, 7.08], [4.03, 1.49, 10.51], [3.5, 5.01, 6.75], [0.07, 3.92, 9.59], [3.21, 1.33, 7.76], [6.94, 2.75, 6.04], [10.42, 3.38, 5.13], [6.81, 7.4, 0.72], [4.81, 4.34, 3.16], [4.46, 3.04, 5.8], [10.39, 9.26, 1.63], [9.82, 5.74, 5.77], [4.89, 9.53, 1.48], [3.05, 9.2, 3.24], [9.66, 0.87, 0.15], [3.77, 0.58, 5.12], [7.05, 7.99, 8.55], [8.77, 1.31, 5.44], [6.96, 9.75, 10.36], [4.57, 6.57, 1.9], [2.87, 4.02, 9.09], [8.79, 9.41, 4.62], [6.45, 8.0, 3.5], [9.89, 1.3, 2.93], [9.07, 6.88, 3.23], [8.99, 3.02, 7.63], [7.88, 10.08, 7.02], [7.86, 7.43, 5.95], [4.62, 1.78, 2.65], [1.67, 9.49, 8.37], [7.18, 2.27, 3.32], [7.65, 4.91, 6.8], [5.23, 3.31, 8.27], [5.67, 6.06, 7.6], [1.29, 6.24, 7.44], [5.66, 5.45, 5.19], [1.81, 7.06, 2.1], [5.55, 8.62, 6.32], [1.8, 0.68, 3.03], [9.78, 6.29, 0.9], [2.04, 10.46, 0.48], [2.34, 8.65, 5.59], [3.44, 7.49, 7.62], [1.94, 6.56, 9.92], [10.38, 8.45, 6.5], [0.51, 8.01, 3.97], [7.09, 1.27, 9.04], [1.09, 2.36, 1.4]], "Ti": [[9.76, 10.27, 6.21], [2.81, 0.15, 9.19], [10.52, 7.59, 2.17], [5.46, 2.47, 9.95], [6.96, 8.9, 5.07], [7.85, 0.69, 0.27], [2.38, 7.65, 3.86], [0.86, 4.97, 6.09], [9.26, 5.19, 10.08], [8.92, 5.02, 2.36], [5.83, 3.02, 2.27], [2.25, 10.4, 4.65], [9.49, 7.42, 5.03], [8.22, 0.83, 3.65], [1.57, 8.14, 7.21], [5.69, 6.16, 3.27], [0.37, 0.48, 1.38], [3.32, 3.05, 7.53], [0.66, 2.8, 3.4], [7.74, 6.52, 7.9], [3.01, 5.91, 8.63], [8.65, 3.79, 5.58], [0.11, 2.4, 8.16], [4.7, 7.0, 6.36], [5.89, 4.34, 6.72], [6.04, 5.81, 0.29], [7.85, 1.48, 7.24], [5.39, 1.33, 5.39], [6.53, 8.95, 1.58], [1.58, 3.33, 10.51], [2.98, 6.18, 0.86]]}}, "density": {"method": "The volume that VASP's r²SCAN+rVV10 gave after the learned potential's quench.", "known_error": "It was 4% from the measured density (root mean square) in 45 oxide glasses and dense films.", "g_per_cm3": 4.37}, "thermal_conductivity": {"method": "Calculated by the harmonic theory of Allen and Feldman, in r²SCAN+rVV10 without spin, by our plane-wave PAW DFT code. That relaxed the cell's atoms again at its volume, to 0.003 eV/Å, and found its force constants by perturbation theory, at 500 eV and Γ. They were interpolated to 4×4×4 wavevectors, with the long-ranged forces of the Born charges. A mode's diffusivity sums its couplings to the others by the heat flux, and we gave that sum's delta function a Gaussian's standard deviation of 1.2 meV, which is four spacings of the lower half of the modes. The modes have Bose–Einstein statistics, and the structure is frozen at every temperature. Anharmonicity, the long free paths of sound waves, any electrons' heat and a film's interfaces are left out.", "known_error": "It usually reads low, and it failed its check on films. For about 55 bulk oxide glasses at room temperature, it gave a median 0.8 of the measured value, and 0.65 to 1.1 for eight in ten. About a quarter of those were measured as diffusivities, which we multiplied by our own heat capacities. For 19 oxide and nitride films the median was 0.8 too, but that range was 0.5 to 1.6, and it predicted the changes between one laboratory's films no better than assuming none. In–Zn and In–Ga–Zn oxides read 0.45 to 0.75, and no oxide of Hf or Zr could be checked. Other temperatures are nearly unchecked, and the cold values can be much lower still, as Si₃N₄'s was at 100 K.", "at_300_k_w_per_m_k": 1.08, "along_x_y_and_z_at_300_k_w_per_m_k": [1.08, 1.07, 1.1], "by_temperature_w_per_m_k": {"100 K": 0.471, "150 K": 0.7, "200 K": 0.87, "250 K": 0.992, "300 K": 1.08, "400 K": 1.19, "500 K": 1.26, "600 K": 1.3}}, "dielectric_response": {"method": "Perturbation theory in r²SCAN+rVV10 by our DFT code, on a shifted 2×2×2 mesh, with the ions' part from the harmonic modes at Γ. One soft mode can dominate that part in a cell.", "known_error": "These weren't themselves checked against measurements. In 356 oxide cells both constants were a median 2% above those of a method in VASP, whose static constant erred by about 25% against measured oxides. That one was 1.6 to 1.8 times too high for five of nine films with much La or Zr, and only 0.4 to 0.6 of the four highest measured constants, those of Nb₂O₅, SrTa₂O₆, LaLuO₃ and a bismuth borate.", "electronic_dielectric_constant": 5.43, "static_dielectric_constant": 32.8, "mean_born_charges_e": {"Hf": 5.52, "O": -2.65, "Ti": 5.28}}, "run_times": ["r²SCAN+rVV10 relaxation, perturbation theory with a field and Allen–Feldman sums in our DFT code (102 atoms): 574 s on 16 vCPUs (AMD EPYC)."]}